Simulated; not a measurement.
{"formula": "HoB2", "space_group": "P6/mmm", "property": "relaxed structure and ground state", "method": {"name": "PBEsol", "program": "VASP 6.6.1", "in_general": "The crystal is relaxed with density functional theory in VASP, a plane-wave PAW code, using PBEsol, a GGA functional, with spin. DFT starts from a learned potential's guess (PET-MAD or PET-OMat) where that lies near the starting structure, and from the starting structure too where the guess goes far. A few collinear magnetic orders are tried wherever a moment survives, and the relaxation keeps the starting symmetry unless such an order lowers it. All this is at 0 K, for perfectly ordered crystals, without zero-point energy, spin–orbit coupling, a Hubbard U or long-range dispersion forces. VASP gives the energies, forces and stresses, and our own optimiser moves the atoms and the cell, with the stress corrected for the finite cutoff.", "caveats": ["Holding 4f in the core can leave false steps in formation energy against La and Lu, which keep it in the valence. We haven't measured them in PBEsol. A frozen 4f shell overstates the lanthanides' contraction. In our r²SCAN tests against measured cells, insulators' volumes were typically 2% too large with Pr or Nd and 1 to 2% too small with Dy to Tm, against 0.5% too large with Y, La or Lu.", "Our PAW files hold the 4f electrons of Ho in the core, as those of a trivalent ion, so its 4f moments and levels are left out unless a method treats that shell by name."]}, "notes": ["Ho is calculated as trivalent, with its 4f electrons held in the core, so their moment and levels are left out.", "Holding 4f in the core can leave false steps in formation energy against La and Lu, which keep it in the valence. We haven't measured them in PBEsol. A frozen 4f shell overstates the lanthanides' contraction. In our r²SCAN tests against measured cells, insulators' volumes were typically 2% too large with Pr or Nd and 1 to 2% too small with Dy to Tm, against 0.5% too large with Y, La or Lu."], "structure": {"cell": {"a": 3.257, "c": 3.796}, "sites": [["Ho", "1a", 0, 0, 0], ["B", "2d", "1/3", "2/3", 0.5]], "relaxed_in": "PBEsol", "starting_structure": "a measured one from the Crystallography Open Database", "before_relaxation": {"space_group": "P6/mmm", "cell": {"a": 3.281, "c": 3.813}, "sites": [["Ho", "1a", 0, 0, 0], ["B", "2d", "1/3", "2/3", 0.5]]}}, "values": {"volume_Å3_per_atom": 11.62, "density_g_per_cm3": 8.88, "formation_energy_eV_per_atom": -0.654, "band_gap_eV": 0.0, "magnetic_order_without_4f_moments": "none"}, "measured": ["Measured at an unlisted temperature: a = 3.281 Å and c = 3.813 Å (Institute of Physics, Conference Series 37, 255, 1978; COD 1510717). The relaxed volume is 1.9% smaller."], "notes_on_the_results": {"notes": ["Relaxed HoB₂: space group P6/mmm, 3 atoms in the primitive cell, 11.62 Å³ per atom, 8.88 g/cm³", "Neighbours: Ho has 12 B at 2.67 Å and 6 Ho at 3.26 Å. B has 3 B at 1.88 Å and 6 Ho at 2.67 Å.", "Formation energy: −0.654 eV per atom, from hcp Ho (space group P6_3/mmc) and α-rhombohedral B (space group R-3m).", "Magnetism: no moments. No lower state came from starting with parallel spins. Ho's 4f moment is left out, since its 4f electrons are held in the core.", "Band gap (PBEsol): none, so it is a metal. The density of states at the Fermi level, averaged over about 0.1 eV, is 0.33 per eV per atom."]}, "run_times": {"this_calculation": ["VASP, PBEsol single point, 3 runs (3 atoms, light settings): from 5 s (900 k-points) to 9 s (180 k-points, spin-polarised) on 16 vCPUs, summing to 22 s.", "The learned potential PET-OMat, finite-difference Hessian to precondition DFT's relaxation, 2 runs (3 atoms): 8 s each on 4 vCPUs (Intel Xeon).", "VASP, PBEsol relaxation, 2 runs (3 atoms, 3 steps): 13 s (648 k-points) and 23 s (3,584 k-points) on 16 vCPUs (AMD EPYC).", "VASP, PBEsol single point with band energies (3 atoms, 1,584 k-points, bands at 248 k-points): 11 s on 16 vCPUs (AMD EPYC).", "Together these used 19 vCPU-minutes."]}}